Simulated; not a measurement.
{"formula": "CuAl2Cr3S8", "space_group": "R3m", "property": "band gap", "method": {"name": "HSE06, without phonons or spin–orbit coupling", "program": "dft", "known_error": "In our tests on 44 magnetic insulators of 3d metals, HSE06 missed the measured gap, mostly an edge of absorption, by 0.7 eV on average, and was usually too wide."}, "notes": ["Whether the gap is direct is judged in the zone of the magnetic cell, which is twice as large as the crystal's primitive cell and folds its bands.", "HSE06 can open a false gap in a magnetic chalcogenide, pnictide or intermetallic compound of V, Cr, Fe, Co or Ni that is really a metal, or make a real gap far too wide: in one of our tests three times the measured one.", "The remaining notes are on the crystal's structure and ground state.", "r²SCAN can choose the wrong magnetic order, or give one to a crystal that really has none."], "values": {"band_gap_eV": 2.08, "gap_type": "indirect", "least_direct_gap_eV": 2.14}, "structure": {"cell": {"a": 7.019, "c": 17.247}, "sites": [["Cu", "3a", 0, 0, 0], ["Al", "3a", 0, 0, 0.2509], ["Al", "3a", 0, 0, 0.6333], ["Cr", "9b", 0.1707, 0.8293, 0.4584], ["S", "3a", 0, 0, 0.3826], ["S", "3a", 0, 0, 0.8678], ["S", "9b", 0.1571, 0.8429, 0.713], ["S", "9b", 0.1775, 0.8225, 0.2082]], "relaxed_in": "r²SCAN", "starting_structure": "a calculated one from the Materials Project"}, "ground_state": {"method": "r²SCAN", "program": "dft", "energy_above_hull_meV_per_atom": 0, "band_gap_eV": 1.31, "magnetic_order": "antiferromagnetic"}, "run_times": {"this_property": ["HSE06 single point with band energies (28 atoms, 18 k-points, bands at 6 k-points, spin-polarised): 3.5 min on 16 vCPUs (Intel Xeon)."]}}